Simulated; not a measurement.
{"formula": "Ag2CdSnSe2S2", "space_group": "C2", "property": "orbital make-up of the electronic states", "method": {"name": "r²SCAN+rVV10, with Löwdin's projections of the states", "program": "our DFT code", "known_error": "In our tests on 61 crystals, our DFT code and VASP agreed within 0.05 eV on a centre and 1 point on a share nine times in ten, but another choice of orbitals often changes a share by 10 to 60% of itself, and typically moves a centre by 0.1 eV, or by 0.3 for an early metal's d and 0.7 for a metal's p."}, "notes": ["Our DFT code projects the states on free atoms' orbitals, made orthogonal by Löwdin's method, and our own script averages over energy, so counts and shares are approximate.", "A shell's centre is the mean energy of the middle 80% of its filled states, over all its element's atoms, and its marks are the means around their 10% and 90% points. Its count includes its share of the bonds, so a formally empty shell has one too.", "In our tests against measurement (in arXiv:1505.05245 and arXiv:2007.11150), r²SCAN put the d states of Zn and Cd 1.6 to 3.2 eV too high.", "Energies are from the valence-band top, and states are counted down to −12 eV, or −17 for Cd 4d, Sn 5s, Sn 5p, Se 4p and S 3p. A shell may have gaps between its marks, so its centre is a mean and needn't be a level. Weight in a distant band can pull a mark far out, and the centre too.", "The shares of the highest filled and the lowest empty state are means over any states that are degenerate with them. Those within 0.3 eV can differ, since a flatter band nearby can outweigh that state.", "These states are calculated without spin–orbit coupling, which would split Se 4p and Sn 5p.", "The remaining notes are on the crystal's structure and ground state.", "r²SCAN+rVV10 puts Cu's and Ag's filled d levels too high, so such a compound's gap is typically 0.6 to 1.1 eV too narrow, and can close."], "caution": "Some of these results are doubtful; see the notes after them.", "structure": {"cell": {"a": 13.42, "b": 5.813, "c": 5.84, "beta": 115.35}, "sites": [["Ag", "4c", 0.2498, 0, 0.2867], ["Cd", "2a", 0, 0.5089, 0], ["Sn", "2b", 0, 0.0143, 0.5], ["Se", "4c", 0.1295, 0.7674, 0.867], ["S", "4c", 0.1168, 0.2491, 0.372]], "relaxed_in": "r²SCAN+rVV10", "starting_structure": "a calculated one from the Open Quantum Materials Database"}, "values": {"filled_shells": {"Ag 4d": {"electrons_per_atom": 9.8, "centre_eV": -3.24, "lower_mark_eV": -4.4, "upper_mark_eV": -1.4}, "Cd 4d": {"electrons_per_atom": 10.0, "centre_eV": -8.47, "lower_mark_eV": -8.6, "upper_mark_eV": -8.2}, "Sn 5s": {"electrons_per_atom": 1.2, "centre_eV": -8.67, "lower_mark_eV": -13.9, "upper_mark_eV": -5.5}, "Sn 5p": {"electrons_per_atom": 2.0, "centre_eV": null, "lower_mark_eV": null, "upper_mark_eV": -2.0}, "Se 4p": {"electrons_per_atom": 4.8, "centre_eV": -2.76, "lower_mark_eV": -5.2, "upper_mark_eV": -0.6}, "S 3p": {"electrons_per_atom": 4.9, "centre_eV": -3.22, "lower_mark_eV": -5.6, "upper_mark_eV": -0.8}}, "shares_within_0.3_eV_of_the_valence_band_top_percent": {"Se 4p": 40, "S 3p": 30, "Ag 4d": 26, "Cd 4d": 1, "Sn 5p": 1, "the rest": 2}, "shares_within_0.3_eV_of_the_conduction_band_bottom_percent": {"Se 4p": 17, "Sn 5s": 16, "S 3p": 11, "Ag 4d": 4, "the rest": 53}, "shares_of_the_highest_filled_state_percent": {"Se 4p": 45, "S 3p": 27, "Ag 4d": 25, "Cd 4d": 1, "the rest": 2}, "shares_of_the_lowest_empty_state_percent": {"Sn 5s": 17, "Se 4p": 11, "S 3p": 5, "Ag 4d": 2, "the rest": 64}}, "ground_state": {"method": "r²SCAN+rVV10", "program": "our DFT code", "energy_above_hull_meV_per_atom": 20, "magnetic_order": "none"}, "notes_on_the_results": {"notes": ["Part of Sn 5p lies far down, among the s bands, which pull its lower mark down to −13.2 eV, and can pull its centre too, which comes out at −5.88 eV, so neither is given as a value.", "At the conduction-band bottom the band is so light that few k-points lie near it, so the shares within 0.3 eV of it may be off by 10 points.", "The rest of the states lies in shells that aren't named, such as most elements' outer s, or in no orbital, as between the atoms. At the conduction-band bottom it is so large that the named shells are a poor description. Most metals' empty p shells aren't projected on, so their neighbours' counts and shares take in part of that weight."]}, "run_times": {"this_property": ["Our DFT code, r²SCAN+rVV10 single point with density of states (8 atoms, 6×6×6 k-mesh, 11×11×11 k-mesh for the density of states): 52 s on 16 vCPUs (AMD EPYC)."]}}